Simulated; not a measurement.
{"title": "Selective deposition: Hf(MeCp)₂Me(OMe) [methoxo(methyl)bis(methylcyclopentadienyl)hafnium] on a layer of the inhibitor Hacac [acetylacetone (enol)] on bare W(110)", "layer": {"each_molecule_binds_by": "Hacac → C₅H₇O₂* + ½ H₂", "molecules_in_the_full_cell": 4, "molecules_per_nm2": 2.7, "note": "The layer is taken as given here, whether or not it would form and last at a process's temperature."}, "notation": "A star marks what is bound to the surface, and an inhibitor's group is written as its formula in square brackets.", "series": [{"series": "Selective deposition: Hf(MeCp)₂Me(OMe) [methoxo(methyl)bis(methylcyclopentadienyl)hafnium] on a layer of Hacac [acetylacetone (enol)] on each surface", "what_changes": "the surface"}, {"series": "Selective deposition: each precursor on a layer of Hacac [acetylacetone (enol)] on bare W(110)", "what_changes": "the precursor"}, {"series": "Selective deposition: Hf(MeCp)₂Me(OMe) [methoxo(methyl)bis(methylcyclopentadienyl)hafnium] on a layer of each inhibitor on bare W(110)", "what_changes": "the inhibitor"}], "method": {"slab": "The slab was cut from the bulk crystal, with 4 atomic layers. The lowest 2 are held at the bulk's places. Its pattern was then repeated in a wider cell. Learned potentials proposed the layer's packing. For this record DFT relaxed all but the 42 held atoms of the slab's 140 (W₈₄C₂₀H₂₈O₈), in a periodic cell of 12.94 by 12.94 Å at 118° (1.48 nm²) that is 30 Å high. Those atoms and that height are the full layer's.", "dft": "Plane-wave PAW DFT, with a cutoff of 540 eV (around which the plane waves fade out), a 2×2 mesh of k-points shifted from Γ by 0.5 and 0.5 of a step, Gaussian smearing of 0.2 eV and a dipole correction. Each gas is one molecule in a box, at the same cutoff. Structures were converged on r²SCAN+rVV10's own forces, to 0.05 eV/Å, or at worst 0.1, unless a doubt says otherwise, by our optimiser, in which a learned potential only chooses the next point. Each energy is then a single point with a search for lower electronic states, magnetic ones included. The values in optB88-vdW and rev-vdW-DF2 are such single points on r²SCAN+rVV10's structures, and not those methods' own minima or saddles.", "search": "The structures were proposed by the potential PET-MAD (PET-MAD-S 1.6, learned from r²SCAN without spin), with D3(BJ) added. For binding, the whole precursor was dropped on the layer from up to 32 starts, and the lowest were briefly annealed with the layer. A reaction's own start counts as bound too, unless the potential's way in to it has a hump that would hinder it. A lower start behind such a hump is noted, or listed as a reaction if it binds by over 1.8 eV. Each search's energies count from the lowest, in DFT, of a few forms of the layer alone, among them any lower one that it had itself made. These reactions were searched, unless a note says otherwise: up to three sorts with the face itself, at the roomiest places that the layer leaves, and the likeliest of a few sorts of attack on the inhibitor. For each, the precursor was lowered into the layer from up to 32 starts, held with its bonds half made, and annealed. The lowest structures were climbed to saddles, or scanned along those bonds. Where the top was low, the precursor was also drawn back out by stages, to look for a higher point on its way in. DFT then converged the best path's top and its products, but didn't follow the path between them. A saddle has a negative curvature in DFT along the reacting bonds, and may have soft unstable motions besides. Where none was reached, the top is a structure that springs held, without the springs' energy, which can lie above or below the true saddle. Where the way in has a top too, the values are for the one whose free energy at 500 K is estimated to be higher, and each rate takes whichever is higher by its own method and temperature. A second learned potential also annealed some of the best structures, and its structure is used where DFT found that clearly lower. A lower pose or path, or another reaction altogether, may exist.", "warnings": "The optimiser's points go through the program's interface for dynamics, which can warn of a trajectory's energy whenever the search jumps to an unrelated structure. A real change of electronic state at a given structure shows against its single point, and is then listed as a doubt.", "states": "All of these are r²SCAN+rVV10's, unless a key names another method. An atom's number is its place in the cell, and a bonded neighbour is any atom within about 1.3 times the sum of the covalent radii, which at a saddle can be a mere contact. Energies count from the surface before the step, with any arriving gas far away. Atoms' moments are Hirshfeld's. The dipole is the whole cell's, and is positive where its positive end is on top. The room above a site is the mean distance to the inhibitors' nearest heavy atom from points 1.5, 3 and 4.5 Å above it, each counted up to 6 Å. Positions are those of the precursor and the atoms that hold it, with the vacuum along +z.", "rates": "Rates are by transition-state theory, from each named method's energies on r²SCAN+rVV10's structures, with a value for each temperature. The spread is the range of the methods' logarithms. rev-vdW-DF2 and optB88-vdW are close kin, so their agreement shows little. Gases are ideal, with their translation, rigid rotation, symmetry number and spin. Estimated vibrations come from a rule of ours, which turns a gas's rigid motions into soft vibrations and is fitted to calculated ones, so their prefactors are only typical ones. On 919 calculated states, most of them outside that fit, it misses the free energy's thermal part by 12% on average (about 13-fold in a rate at 280 °C), and by far more with bulky ligands, so it's shifted to match a like calculated state where there is one. For a bulky precursor that is bonded or reacting on an insulator's layer, that shift instead comes from fits of ours to how tightly its structure is held, made on about 4,000 calculated states. With each face left out in turn, they miss those states' thermal part by 5% on average (about threefold in a rate at 250 °C). They're less sure in the most crowded states, and at a top that is no saddle. On a conductor's layer the same fits are used, and are less sure, since they were made on insulators. They're corrected there by half of their mean miss on the clean face, for that precursor or else for others. Every site is taken to cover 0.2 nm², to match the calculated one, to ignore its neighbours and to trap each molecule that strikes it while it's empty. Desorption follows from that by detailed balance. “At once” marks a constant over kT/h, about 10¹³ s⁻¹, where this theory fails and no spread is given. A reaction's rate is how fast an unreacted site is converted for good, if that were its only reaction. A product can fall back until its by-product leaves, or until a further step uses it up, which is assumed to take a second. Only the time that a site spends unreacted is counted, so a rate can exceed that step's. An H atom that splits off an arriving molecule on a metal is assumed not to return. The rate includes the wait for a molecule, so it can't exceed the collisions, and methods that all reach that limit may still differ on the barrier. Tunnelling, other conformers and a weakly bound molecule's free gliding are left out, so the spread isn't the whole error. These are single steps on an ideal face, and not rates of growth."}, "known_errors": ["This method's transition states missed our check against measurements: r²SCAN+rVV10 put 18 of 19, mostly of small molecules on silicon and metals, lower against the gas than experiments do, and was off by 0.38 eV on average (76% of their mean size, or 3.7 decades in a rate at 250 °C), and rev-vdW-DF2 by 0.30 eV (59%). A second check judged r²SCAN+rVV10's mean errors by pass marks that we fixed beforehand. Its measurements are mostly of small molecules, and its desorptions mostly of weakly bound ones, near 200 K. The 55 free-energy barriers to desorption from metals were 22% off, mostly too high, which passes, but is no better than guessing one value for all (rev-vdW-DF2 was 30% off, mostly too low, and misses). Without Au and Ag r²SCAN+rVV10's error is 32%, which would miss. The 31 on bare oxides and graphite were 18% off, which passes (rev-vdW-DF2 was 29% off, and misses). The 20 prefactors of desorption were 1.5 decades off, mostly too high, which only just passes, but is no better than guessing one value for all. The 16 free-energy barriers to a first reaction on metals were 26% off, mostly too low, which misses (rev-vdW-DF2 was 26% off, mostly too low, and misses). The 14 free-energy barriers to a layer's decomposition on metals were 51% off, mostly too high, which misses, and is no better than guessing one value for all (rev-vdW-DF2 was 50% off, and misses). The worst was four times too high, in a perfect layer that left its fragments no free site, and 3 more layers gave no value. The 10 chances that a precursor reacts at a collision were 4.2 decades off, too high in 8, which misses, and is no better than guessing one value for all (rev-vdW-DF2 was 4.0 decades off, too high in 8, and misses). About half of those references are our estimates from the dose that saturates a face, whereas the calculation is for its best site. The 12 chances that H₂ or CH₄ reacts at a collision with a metal were 1.6 decades off, too high in 12, which passes (rev-vdW-DF2 was 1.0 decades off, too high in 10, and passes). The 43 full layers' densities were 27% off, which misses. On metals the outcome was right for 42 of 43 molecules that react on heating, and 18 of 27 that leave whole, which misses. Another 5 of its slowest cases hadn't ended. No rate was checked for a precursor of Mo, Ru or Hf, on a native oxide, or for any precursor on a layer.", "The layer is one packing in a small periodic cell, on an ideal slab, and a missing molecule repeats in every cell. A real layer has a range of gaps, and boundaries and dirt, and can spread aside to make room. A co-reactant can also change it, as by hydrolysing a silane's remaining ligands. So these numbers don't say whether a real film grows. No barrier in a layer has been checked against a measurement.", "Forty cases on layers were searched again, from another seed and with twice the effort. In r²SCAN+rVV10, 76 bound states moved by 0.06 eV on average (5% of the binding), and three were lower by 0.2 to 0.9 eV. 126 reactions' tops moved by 0.15 eV (13% of their mean distance from the gas's level): 12 were lower by 0.2 to 1.3 eV, and 14 higher by 0.2 to 1.0. So the fastest rate at 250 °C moved over a hundredfold on 17 of 75 faces. Both searches share their potentials and their rules for sites, and can miss the same path.", "Outside the rates, energies are electronic ones, extrapolated to no smearing, with no zero-point, thermal or entropy terms and no spin–orbit coupling. They hold for this slab and coverage, and the slab's size wasn't varied for this case.", "These are calculated steps on ideal slabs, and no forecast of whether or where a film grows, even where the methods agree. A rule that we built on such steps called 22 of 50 published cases of selective deposition rightly (44%), where always saying “no selectivity” gets 25."], "on_the_full_layer": {"the_layer_alone": {"room_above_the_roomiest_site_Å": 2.2, "work_function_eV": 3.41, "dipole_e_Å": 1.35}, "binding": {"value": {"quantity": "adsorption energy of the whole precursor, which is negative where it binds", "eV": {"r²SCAN+rVV10": -0.82, "optB88-vdW": -0.98, "rev-vdW-DF2": -0.68}, "agreement": "The slab's 3 methods with dispersion agree on the sign, and span 0.30 eV, or 37% of r²SCAN+rVV10's value."}, "held_by": "no bond or hydrogen bond, going by distances", "shortest_distances_Å": {"its H to an inhibitor's H": 2.06}, "height_of_its_Hf_above_the_undisturbed_layer's_highest_heavy_atom_Å": 3.5, "bader_charge_of_the_bound_molecule_e": 0.0}, "reactions": [{"sort": "scission of its Hf–Me bond", "equation": "Hf(MeCp)₂Me(OMe) → Hf(MeCp)₂(OMe)* + Me*"}, {"sort": "scission of one of its C–H bonds", "equation": "Hf(MeCp)₂Me(OMe) → C₁₄H₁₉HfO* + H*, by C–H scission", "outcome": "DFT converged a saddle. On the way in between the inhibitors, the potential found no hump that lay above both its own top of the reaction and a level 1.1 eV under the gas.", "doubts": ["Some of these results are doubtful; see the notes after them."], "values": [{"quantity": "energy of the saddle, from the layer and the gas apart", "eV": {"r²SCAN+rVV10": 1.0, "optB88-vdW": 1.03, "rev-vdW-DF2": 1.19}, "agreement": "The slab's 3 methods with dispersion agree on the sign, and span 0.19 eV, or 19% of r²SCAN+rVV10's value."}, {"quantity": "barrier, from the bound precursor to the saddle", "eV": {"r²SCAN+rVV10": 1.82, "optB88-vdW": 2.01, "rev-vdW-DF2": 1.87}, "agreement": "The slab's 3 methods with dispersion span 0.19 eV, or 10% of r²SCAN+rVV10's value."}, {"quantity": "that top less the same reaction's on the clean face, each from its own reactants apart, in its own cell and at its own best site, which needn't be the same one", "eV": {"r²SCAN+rVV10": 3.94, "optB88-vdW": 3.27, "rev-vdW-DF2": 3.59}, "agreement": "The slab's 3 methods with dispersion agree on the sign, and span 0.67 eV, or 17% of r²SCAN+rVV10's value."}, {"quantity": "reaction energy with all the products on the surface, from the layer and the gas apart", "eV": {"r²SCAN+rVV10": 0.06, "optB88-vdW": 0.25, "rev-vdW-DF2": 0.38}, "agreement": "The slab's 3 methods with dispersion agree on the sign, and span 0.32 eV, about a value near zero."}], "states": [{"state": "the reaction's top", "energy_eV": 1.0, "lengths_Å": {"C172–H174": 1.63, "H174–W71": 2.38, "C172–W66": 2.49}, "height_of_its_Hf_above_the_undisturbed_layer's_highest_heavy_atom_Å": 2.2, "bonded_neighbours_Å": {"W66": "H174 1.80, C172 2.49, 10 W at 2.67 to 3.18", "W71": "O133 2.20, 10 W at 2.67 to 3.23", "C172": "H175 1.08, H176 1.09, O173 1.39, W66 2.49", "H174": "W66 1.80"}, "bader_charges_e": {"W66": 0.3, "W71": 0.32, "C172": 0.38, "H174": -0.18}, "work_function_eV": 3.08, "dipole_e_Å": 1.62}, {"state": "the products on the surface", "energy_eV": 0.06, "lengths_Å": {"C172–H174": 2.49, "H174–W71": 1.88, "C172–W66": 2.37}, "height_of_its_Hf_above_the_undisturbed_layer's_highest_heavy_atom_Å": 1.9, "bonded_neighbours_Å": {"W66": "H174 2.00, H175 2.03, C172 2.37, 10 W at 2.68 to 3.17", "W71": "H174 1.88, O133 2.22, 10 W at 2.66 to 3.23", "C172": "H176 1.09, H175 1.15, O173 1.40, W66 2.37, W82 2.62", "H174": "W71 1.88, W66 2.00, W65 2.01"}, "bader_charges_e": {"W66": 0.37, "W71": 0.4, "C172": 0.19, "H174": -0.46}, "work_function_eV": 3.01, "dipole_e_Å": 1.67}], "positions_Å": {"the reaction's top": "W66 -0.53 8.09 12.73; W71 1.88 9.27 12.71; Hf141 -0.30 7.24 18.27; C142 -1.65 8.50 20.03; C143 -2.33 7.28 19.89; C144 -2.65 6.32 20.99; C145 -2.80 7.21 18.55; C146 -2.48 8.43 17.90; C147 -1.76 9.22 18.81; H148 -1.16 8.85 20.93; H149 -3.68 6.48 21.32; H150 -2.00 6.46 21.85; H151 -2.58 5.27 20.67; H152 -3.36 6.39 18.12; H153 -2.71 8.68 16.87; H154 -1.34 10.20 18.63; C155 1.59 5.53 18.16; C156 1.54 5.87 19.53; C157 2.66 6.41 20.35; C158 0.28 5.47 20.01; C159 -0.44 4.86 18.94; C160 0.39 4.89 17.80; H161 2.42 5.74 17.50; H162 3.30 5.59 20.69; H163 2.30 6.94 21.23; H164 3.29 7.10 19.78; H165 -0.07 5.58 21.03; H166 -1.43 4.43 19.00; H167 0.12 4.55 16.81; C168 1.25 8.76 18.84; H169 0.96 9.78 18.56; H170 1.44 8.79 19.92; H171 2.21 8.55 18.35; C172 -0.89 7.85 15.18; O173 -0.18 7.39 16.28; H174 0.40 8.23 14.26; H175 -1.34 8.82 15.33; H176 -1.69 7.14 14.96"}, "notes_on_the_results": {"doubts": ["Its saddle wasn't followed down to the reactants and the products."]}}, {"sort": "an attack at the O that anchors the inhibitor, with a ligand going to the face's W", "equation": "[C₅H₇O₂]* + Hf(MeCp)₂Me(OMe) → Me* + [C₅H₇O₂]Hf(MeCp)₂(OMe)*"}], "rates": {"celsius": [150, 250, 350], "gas_pressure_Pa": 10, "log10_collisions_with_a_site_per_second": [4.1, 4.1, 4.0], "the_whole_molecule": {"vibrations": "estimated", "entropy_of_adsorption_J_per_mol_K_at_250_C_and_1_bar": -209, "desorption": {"log10_prefactor_per_second_at_250_C": 18.8, "arrhenius_activation_energy_eV_at_250_C": {"r²SCAN+rVV10": 0.71, "optB88-vdW": 0.87}, "log10_rate_constant_per_second": {"r²SCAN+rVV10": [10.3, 11.9, 13.0], "rev-vdW-DF2": [12.0, "at once", "at once"], "optB88-vdW": [8.4, 10.4, 11.7], "spread": [3.6, null, null]}}, "log10_share_of_sites_taken_if_it_did_not_react": {"r²SCAN+rVV10": [-6.2, -7.8, -9.0], "rev-vdW-DF2": [-7.8, -9.2, -10.1], "optB88-vdW": [-4.3, -6.3, -7.7], "spread": [3.5, 2.9, 2.4]}}, "reactions": [{"equation": "Hf(MeCp)₂Me(OMe) → Hf(MeCp)₂(OMe)* + Me*"}, {"equation": "Hf(MeCp)₂Me(OMe) → C₁₄H₁₉HfO* + H*, by C–H scission", "note": "By r²SCAN+rVV10 at 150 °C its H could return within a second, so its rate holds only if that H is carried off.", "vibrations": "estimated", "over_its_transition_state_from_the_bound_molecule": {"log10_prefactor_per_second_at_250_C": 10.0, "arrhenius_activation_energy_eV_at_250_C": {"r²SCAN+rVV10": 1.62, "rev-vdW-DF2": 1.68, "optB88-vdW": 1.81}, "log10_rate_constant_per_second": {"r²SCAN+rVV10": [-9.3, -5.6, -3.1], "rev-vdW-DF2": [-10.0, -6.2, -3.6], "optB88-vdW": [-11.6, -7.5, -4.7], "spread": [2.3, 1.9, 1.6]}}, "log10_reverse_rate_constant_per_second": {"r²SCAN+rVV10": [2.3, 4.4, 5.8], "rev-vdW-DF2": [3.9, 5.6, 6.9], "optB88-vdW": [4.2, 5.9, 7.1], "spread": [1.9, 1.5, 1.3]}, "log10_chance_that_a_colliding_molecule_reacts_before_it_leaves": {"r²SCAN+rVV10": [-19.6, -17.6, -16.1], "rev-vdW-DF2": [-21.9, -19.4, -17.7], "optB88-vdW": [-20.0, -17.9, -16.4], "spread": [2.3, 1.8, 1.6]}, "log10_rate_per_site_per_second_if_it_were_the_only_reaction": {"r²SCAN+rVV10": [-15.5, -13.5, -12.1], "rev-vdW-DF2": [-17.8, -15.4, -13.7], "optB88-vdW": [-15.9, -13.8, -12.4], "spread": [2.3, 1.9, 1.6]}}, {"equation": "[C₅H₇O₂]* + Hf(MeCp)₂Me(OMe) → Me* + [C₅H₇O₂]Hf(MeCp)₂(OMe)*, where the inhibitor's group is in square brackets", "vibrations": "estimated", "over_its_transition_state_from_the_bound_molecule": {"log10_prefactor_per_second_at_250_C": 9.3, "log10_rate_constant_per_second": {"r²SCAN+rVV10": [-25.4, -18.7, -14.2], "rev-vdW-DF2": [-24.6, -18.1, -13.7], "optB88-vdW": [-23.9, -17.6, -13.3], "spread": [1.5, 1.1, 0.9]}}, "log10_rate_per_site_per_second_if_it_were_the_only_reaction": {"r²SCAN+rVV10": [-31.5, -26.6, -23.2], "rev-vdW-DF2": [-32.4, -27.3, -23.8], "optB88-vdW": [-28.2, -23.9, -21.0], "spread": [4.2, 3.4, 2.8]}}]}}, "on_the_layer_with_one_molecule_missing": {"the_layer_alone": {"room_above_the_roomiest_site_Å": 3.9, "work_function_eV": 3.65, "dipole_e_Å": 1.14}, "binding": {"value": {"quantity": "adsorption energy of the whole precursor, which is negative where it binds", "eV": {"r²SCAN+rVV10": -1.73, "optB88-vdW": -1.35, "rev-vdW-DF2": -1.35}, "agreement": "The slab's 3 methods with dispersion agree on the sign, and span 0.38 eV, or 22% of r²SCAN+rVV10's value."}, "held_by": "bonding of its C to the face's W", "shortest_distances_Å": {"its C to the face's W": 2.17}, "height_of_its_Hf_above_the_undisturbed_layer's_highest_heavy_atom_Å": 1.1, "bader_charge_of_the_bound_molecule_e": -0.94}, "reactions": [{"sort": "scission of its Hf–Me bond", "equation": "Hf(MeCp)₂Me(OMe) → Hf(MeCp)₂(OMe)* + Me*"}], "not_searched": ["No further reaction was searched, since in the learned potential the precursor reacts freely with the face itself."], "rates": {"celsius": [150, 250, 350], "gas_pressure_Pa": 10, "log10_collisions_with_a_site_per_second": [4.1, 4.1, 4.0], "the_whole_molecule": {"vibrations": "estimated", "entropy_of_adsorption_J_per_mol_K_at_250_C_and_1_bar": -263, "desorption": {"log10_prefactor_per_second_at_250_C": 21.6, "arrhenius_activation_energy_eV_at_250_C": {"r²SCAN+rVV10": 1.7, "rev-vdW-DF2": 1.31, "optB88-vdW": 1.32}, "log10_rate_constant_per_second": {"r²SCAN+rVV10": [1.4, 5.3, 7.9], "rev-vdW-DF2": [5.9, 8.9, 11.0], "optB88-vdW": [5.9, 8.9, 11.0], "spread": [4.5, 3.6, 3.1]}}, "log10_share_of_sites_taken_if_it_did_not_react": {"r²SCAN+rVV10": [0.0, -1.2, -3.8], "rev-vdW-DF2": [-1.8, -4.9, -6.9], "optB88-vdW": [-1.8, -4.9, -6.9], "spread": [1.8, 3.7, 3.1]}}, "reactions": [{"equation": "Hf(MeCp)₂Me(OMe) → Hf(MeCp)₂(OMe)* + Me*"}]}}, "run_times": ["annealing of the layer with the learned potential PET-MAD and D3(BJ), 2 runs (126 to 140 atoms): 385 to 416 s each on 16 vCPUs (AMD EPYC).", "search for the precursor's poses on the layer with the learned potential PET-MAD and D3(BJ), 2 runs (162 to 176 atoms): 694 to 1,290 s each on 16 vCPUs (AMD EPYC, Intel Xeon).", "search for the precursor's reaction in the layer with the learned potential PET-MAD and D3(BJ), 4 runs (162 to 176 atoms): 2,974 to 5,042 s each on 16 vCPUs (AMD EPYC).", "r²SCAN+rVV10 relaxation of a molecule in the DFT code, with the learned potential PET-MAD choosing the steps (36 atoms): 74 s on 16 vCPUs (AMD EPYC).", "r²SCAN+rVV10 single point of a molecule in the DFT code, with a search for lower electronic states (36 atoms): 57 s on 16 vCPUs (AMD EPYC).", "r²SCAN+rVV10 relaxation, with the learned potential PET-MAD choosing the steps, 16 runs (126 to 176 atoms): 63 to 1,252 s each on 16 vCPUs (AMD EPYC, Intel Xeon).", "anneals by molecular dynamics, and relaxations with a learned potential, and not DFT, 10 runs (162 to 176 atoms): 89 to 193 s each on one shared H100.", "r²SCAN+rVV10 single point, with a search for lower electronic states, 12 runs (126 to 176 atoms): 1,146 to 4,348 s each on 16 vCPUs (AMD EPYC, Intel Xeon).", "r²SCAN+rVV10 search for a saddle in the DFT code, with the learned potential PET-MAD choosing the steps, 7 runs (162 to 176 atoms): 503 to 2,873 s each on 16 vCPUs (AMD EPYC, Intel Xeon).", "r²SCAN+rVV10 search for a saddle in the DFT code, with the learned potential PET-MAD choosing the steps (176 atoms): 3,404 s on 32 vCPUs (AMD EPYC).", "r²SCAN+rVV10 single point, with a search for lower electronic states, 2 runs (162 to 176 atoms): 519 to 716 s each on 32 vCPUs (AMD EPYC, Intel Xeon).", "rev-vdW-DF2 single point, with a search for lower electronic states, 10 runs (126 to 176 atoms): 496 to 2,688 s each on 16 vCPUs (AMD EPYC, Intel Xeon).", "optB88-vdW single point, with a search for lower electronic states, 10 runs (126 to 176 atoms): 564 to 2,391 s each on 16 vCPUs (AMD EPYC, Intel Xeon).", "rev-vdW-DF2 single point of a molecule in the DFT code, with a search for lower electronic states (36 atoms): 27 s on 16 vCPUs (AMD EPYC).", "optB88-vdW single point of a molecule in the DFT code, with a search for lower electronic states (36 atoms): 40 s on 16 vCPUs (Intel Xeon).", "rev-vdW-DF2 single point, with a search for lower electronic states, 2 runs (162 to 176 atoms): 520 to 737 s each on 32 vCPUs (AMD EPYC, Intel Xeon).", "optB88-vdW single point, with a search for lower electronic states, 2 runs (162 to 176 atoms): 323 to 466 s each on 32 vCPUs (AMD EPYC, Intel Xeon).", "r²SCAN+rVV10 relaxation, with the learned potential PET-MAD choosing the steps (162 atoms): 393 s on 32 vCPUs (AMD EPYC)."]}